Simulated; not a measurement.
{"formula": "C6H6LaNO8S", "space_group": "P-1", "property": "refractive index and optical absorption", "method": {"name": "r²SCAN+rVV10 by independent particles, moved to HSE06's gap, without excitons, local fields, phonons or spin–orbit coupling", "program": "dft", "known_error": "In our tests on 54 crystals with direct gaps over 1.2 eV, it missed the refractive index measured below the gap by 3% on average, while Abbe numbers were about a quarter too high, and absorption near the edge was often only half the measured."}, "notes": ["Coordinates of k are in the reciprocal axes of the conventional cell.", "The remaining notes are on the crystal's structure and ground state.", "The gap in r²SCAN+rVV10 is typically 20 to 30% too narrow, by our tests."], "structure": {"cell": {"a": 6.614, "b": 7.316, "c": 10.339, "alpha": 77.37, "beta": 86.44, "gamma": 92}, "sites": [["N", "2i", 0.1981, 0.1272, 0.3551], ["H", "2i", 0.1404, 0.4641, 0.7765], ["H", "2i", 0.1849, 0.8475, 0.3489], ["H", "2i", 0.219, 0.4043, 0.3655], ["H", "2i", 0.3079, 0.611, 0.8008], ["H", "2i", 0.2909, 0.3229, 0.6104], ["H", "2i", 0.2717, 0.7444, 0.5875], ["La", "2i", 0.3281, 0.2336, 0.0147], ["C", "2i", 0.2141, 0.9438, 0.4125], ["C", "2i", 0.2326, 0.2631, 0.4229], ["C", "2i", 0.2707, 0.2148, 0.5549], ["C", "2i", 0.2595, 0.8919, 0.5435], ["C", "2i", 0.2834, 0.0269, 0.6181], ["C", "2i", 0.323, 0.9795, 0.7623], ["O", "2i", 0.0422, 0.7364, 0.0074], ["O", "2i", 0.1083, 0.6357, 0.2393], ["O", "2i", 0.1408, 0.174, 0.2343], ["O", "2i", 0.2818, 0.4802, 0.7963], ["O", "2i", 0.2622, 0.0923, 0.8289], ["O", "2i", 0.3331, 0.8731, 0.0931], ["O", "2i", 0.3384, 0.5601, 0.0672], ["O", "2i", 0.4189, 0.8339, 0.805], ["S", "2i", 0.1981, 0.701, 0.1037]], "relaxed_in": "r²SCAN+rVV10", "starting_structure": "a measured one from the Crystallography Open Database"}, "values": {"refractive_index_at_long_wavelengths": 1.77, "electronic_permittivity": 3.15, "refractive_index_at_589_nm": 1.83, "refractive_index_at_589_nm_by_polarisation": {"at 19° from a": 1.62, "at 7° from b": 1.81, "at 20° from c": 2.02}, "birefringence_at_long_wavelengths": 0.336, "birefringence_at_589_nm": 0.407, "abbe_number": 19, "onset_of_direct_absorption_at_1_per_μm_eV": 4.11, "onset_above_band_gap_eV": 0.0, "onset_of_direct_absorption_at_10_per_μm_eV": 4.11, "direct_absorption_at_589_nm_per_μm": 0, "efficiency_of_an_ideal_solar_cell_0.5_μm_thick_by_direct_absorption_percent": 0.0}, "ground_state": {"method": "r²SCAN+rVV10", "program": "dft", "energy_above_hull_meV_per_atom": 206, "magnetic_order": "none"}, "notes_on_the_results": {"notes": ["Every transition is moved up by 0.87 eV, which makes the least direct gap 4.11 eV, as in HSE06. That is also its band gap.", "The transition across r²SCAN+rVV10's least direct gap, at the zone-boundary point k = (0.5, 0, 0), is allowed: its Kane energy 2|p|²/m is 1.46 eV, as a mean over polarisations.", "Some polarisation reaches 1 per μm at 4.11 eV, and at 4.91 eV all of them do, a spread of 0.79 eV. The first polarisation lies at 24° from c and the last at 17° from a, 89° apart.", "Up to 11 eV, the mean ε₂, smoothed, has 5 peaks, of which the lowest in energy and the most prominent are 4.1 at 4.2 eV, 1.5 at 5.1 eV, 1.6 at 5.6 eV and 1.9 at 6.6 eV.", "Local fields, which are strong in a molecule or a molecular ion, would lower the index most along its bonds, and can halve the birefringence, though they hardly changed a carbonate's. r²SCAN+rVV10 misplaces the f levels of La, so the transitions from or to them are unreliable.", "The onsets share the error of HSE06's gap. In our tests on crystals other than halides to which it gave 4 to 6 eV, HSE06 missed 14 measured band gaps by 0.4 eV on average, nearly always too narrow, and 28 edges of absorption by as much, either way."]}, "run_times": {"this_property": ["HSE06 single point with band energies (46 atoms, 12 k-points, bands at 7 k-points): 49 s on 16 vCPUs (AMD EPYC).", "r²SCAN+rVV10 single point with independent-particle optics, 2 runs (46 atoms, 36 k-points): 29 s (1 k-point for the optics, 90 empty bands) and 8.4 min (139 empty bands) on 16 vCPUs (AMD EPYC).", "Together these used 2.6 vCPU-hours."]}}